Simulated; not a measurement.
{"formula": "CrSbF10", "space_group": "P2_1/c", "property": "Bader charges", "method": {"name": "r²SCAN+U+rVV10 (U = 1 eV on Cr), with Bader's analysis of the density", "program": "our DFT code", "known_error": "In our tests on over 100 crystals, our DFT code's and VASP's mean charges of an element differed by 0.01 e in the median, and by about 0.3 e at most, in perchlorates, where our DFT code's match a calculation with all the electrons."}, "notes": ["Sites are numbered by element in the order of the structure's list, and are given only where an element's atoms differ by 0.05 e or more.", "A Bader charge is not an oxidation state: in a salt it's usually smaller, and in an alloy it also counts how the atoms share the space.", "Our own script averages the atoms' charges, and gives any maximum of the density on a bond between two like atoms of a non-metal or metalloid to those atoms.", "The values leave out spin–orbit coupling.", "The remaining notes are on the crystal's structure and ground state.", "In our tests on five chlorides and bromides, the gap in r²SCAN with a U was up to 1.5 eV too narrow. We have tested no fluoride, whose gap may be several eV too narrow.", "r²SCAN+U+rVV10 can choose the wrong magnetic order, or give one to a crystal that really has none."], "caution": "The crystal's structure or ground state is in some doubt; see the notes after the results.", "values": {"mean_charges_e": {"Cr": 2.46, "Sb": 3.39, "F": -0.59}, "charges_of_unlike_sites_e": {"F1": -0.43, "F2": -0.68, "F3": -0.71, "F4": -0.68, "F5": -0.71, "F6": -0.68, "F7": -0.67, "F8": -0.43, "F9": -0.42, "F10": -0.44}, "mean_basin_volumes_Å3": {"Cr": 6.0, "Sb": 8.2, "F": 14.0}}, "structure": {"cell": {"a": 5.354, "b": 9.859, "c": 11.879, "beta": 99.41}, "sites": [["Cr", "4e", 0.3306, 0.2451, 0.2106], ["Sb", "2a", 0, 0, 0], ["Sb", "2c", 0, 0, 0.5], ["F", "4e", 0.0388, 0.1968, 0.2308], ["F", "4e", 0.0856, 0.5788, 0.6445], ["F", "4e", 0.1296, 0.0856, 0.6482], ["F", "4e", 0.1825, 0.6571, 0.0459], ["F", "4e", 0.2098, 0.159, 0.0546], ["F", "4e", 0.2723, 0.0688, 0.4377], ["F", "4e", 0.2813, 0.5797, 0.453], ["F", "4e", 0.4143, 0.1741, 0.8362], ["F", "4e", 0.4576, 0.6848, 0.8617], ["F", "4e", 0.4919, 0.1012, 0.2504]], "relaxed_in": "r²SCAN+U+rVV10 (U = 1 eV on Cr)", "starting_structure": "a calculated one from the Materials Project"}, "ground_state": {"method": "r²SCAN+U+rVV10", "program": "our DFT code", "energy_above_hull_meV_per_atom": 0, "magnetic_order": "ferromagnetic", "kind_of_order_is_decided_in_this_method": false}, "notes_on_the_results": {"notes": ["The remaining notes are on the crystal's structure and ground state.", "The magnetic order is undecided, since the lowest states are too close to rank with confidence."]}, "run_times": {"this_property": ["Our DFT code, r²SCAN+U+rVV10 single point with Bader charges (48 atoms, 72 k-points, spin-polarised): 2.5 min on 16 vCPUs (AMD EPYC)."]}}